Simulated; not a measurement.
{"formula": "Cu2ZnSiTe2S2", "space_group": "C2", "property": "point defect", "of": {"defect": "N on S's site"}, "method": {"name": "r²SCAN supercell at one k-point, searched from several starting structures in PBEsol, corrected for its size, and set against HSE06's band edges", "program": "VASP 6.6.1, with our DFT code for the band edges and the permittivity, and pydefect 0.10.1 for the correction", "known_error": "Twenty-four acceptors' levels were 0.26 eV from measured ones on average, and mostly too deep; formation energies were 0.5 eV off for Schottky and Frenkel pairs, nearly all in halides, and a like calculation of neutral oxygen vacancies was 0.8 eV off."}, "notes": ["Charges from +1 to −1 were calculated, in a supercell of 48 atoms whose images lie 10.5 Å apart. There, at one mean-value k-point, away from Γ, VASP relaxed nine defect structures with PBEsol, and then, with r²SCAN, the best at each charge that the defect held. A relaxation stops, often at its first step in the second functional, once it is predicted to gain under 4 meV more in the first or 8 meV in the second, and that gain is counted. One that runs out of steps may have up to 50 meV left. The size correction (after Kumagai and Oba) uses a static permittivity of 10.8 to 11.4 by axis.", "The remaining notes are on the crystal's structure and ground state.", "r²SCAN puts Cu's and Ag's filled d levels too high, so such a compound's gap is typically 0.6 to 1.1 eV too narrow, and can close."], "caution": "Some of these results are doubtful; see the notes after them.", "structure": {"cell": {"a": 12.405, "b": 5.602, "c": 5.575, "beta": 115.35}, "sites": [["Cu", "4c", 0.2496, 0, 0.3062], ["Zn", "2a", 0, 0.4745, 0], ["Si", "2b", 0, 0.0402, 0.5], ["Te", "4c", 0.1335, 0.7689, 0.871], ["S", "4c", 0.1192, 0.245, 0.383]], "relaxed_in": "r²SCAN", "starting_structure": "a calculated one from the Open Quantum Materials Database"}, "values": {"host_band_gap_eV": 1.78, "stable_charges": [0, -1], "transition_levels": [{"charges": "0/-1", "above_valence_band_eV": 0.22, "below_conduction_band_eV": 1.56, "kind": "probably a shallow acceptor"}], "formation_energy_with_fermi_level_at_valence_band_top_eV": {"0": 3.04, "-1": 3.26}, "formation_energy_with_fermi_level_in_mid_gap_eV": 2.37, "growth_for_these_energies": {"favours_the_defect": "most", "chemical_potentials_from_elements_at_0_K_eV": {"N": -2.11, "S": -1.05}, "in_equilibrium_with": ["the phases into which the crystal would decompose, in its place", "solid Cu₄Si from our own calculations", "solid SiS₂ from the Materials Project", "solid ZnTe from the Materials Project", "solid Cu₃SiTe₄ from Alexandria", "solid Cu₂ZnSiS₄ from the Materials Project", "solid Si₃N₄ from the Materials Project"]}, "unpaired_electrons": {"0": 1, "-1": 0}}, "ground_state": {"method": "r²SCAN", "program": "our DFT code", "energy_above_hull_meV_per_atom": 54, "magnetic_order": "none"}, "notes_on_the_results": {"notes": ["Aligned by the mean electrostatic potential, HSE06's valence-band top lies 0.55 eV below r²SCAN's, and its conduction-band bottom 0.11 eV above r²SCAN's, whose gap is 1.11 eV with the supercell's settings. These values leave out spin–orbit coupling, which narrows the ground state's gap by 0.07 eV. Unless it is said below, a deep level stays put while those edges move, so its depth changes by that edge's shift.", "At a charge of 0 the hole has a wide orbital made of the band's own states, so that hole's energy is counted from the valence-band top, and moves with it from r²SCAN to HSE06.", "At a charge of −1, it has 1 Si at 1.69 Å, 1 Zn at 1.98 Å and 2 Cu at 2.01 Å, where S had 1 Si at 2.18 Å, 2 Cu at 2.30 Å and 1 Zn at 2.39 Å. At a charge of 0, with one unpaired electron and 43% of the atoms' spin on two Cu and one N, it has 1 Si at 1.70 Å, 2 Cu at 1.92 to 1.99 Å and 1 Zn at 2.01 Å, where S had 1 Si at 2.18 Å, 2 Cu at 2.30 Å and 1 Zn at 2.39 Å, and lies 0.3 Å off the site, and one Cu atom has moved 0.9 Å towards the defect's site.", "These energies put the crystal 54 meV per atom above its competing phases of other formulas, so it is taken as level with them, which narrows the chemical potentials' range or fixes them.", "The following capture's numbers are only for information, and aren't settled, since a carrier has a wide orbital, which so small a cell confines. At a charge of 0 the defect can capture an electron from the conduction-band bottom, which frees 1.56 eV. The atoms then move, by 5.2 amu^½ Å in mass-weighted distance, and give 0.05 eV to phonons, so the emission peaks at 1.51 eV. Of that relaxation, 0.03 eV is the correction for the cell's size, mostly for the ions' polarisation beyond it. The motion and its forces are only those within the cell. They relax too little within the cell for the phonons' energy to be told from noise, but by a classical estimate the band is 0.12 eV wide at half its height at 300 K. As it came, that energy is 62 meV, for a Huang–Rhys factor of 0.8, which is only for information. The two states' parabolas cross 11.9 eV up, which is the classical barrier to capture without light. Any error in HSE06's gap passes into these energies.", "With the Fermi level at the valence-band top, the formation energy is 3.26 eV at a charge of +1. By these runs that charge is never stable, and in a larger cell the defect may not keep it.", "N₂ is taken as no richer than at 1000 K and 1 bar, and all else is at 0 K. No growth is in equilibrium with so unstable a crystal. Its own atoms' chemical potentials are on average 0.05 eV higher than those that are used, and one element's may be many times that, which would shift the formation energies, but not the levels.", "The level (0/−1) is probably shallow, since nearly all of its depth is the correction for the cell's size. Only the nearest neighbours are listed, so longer bonds may be left out."]}, "run_times": {"this_property": ["Our DFT code, r²SCAN single point (8 atoms, 48 k-points): 9 s on 4 vCPUs (Intel Xeon 6975P-C).", "Our DFT code, HSE06 single point with band energies (8 atoms, 100 k-points, bands at 3 k-points): 2.0 min on 16 vCPUs (AMD EPYC).", "Our DFT code, r²SCAN single point with band energies (8 atoms, 135 k-points, bands at 4 k-points): 13 s on 4 vCPUs (AMD EPYC).", "Our DFT code, r²SCAN DFPT Γ-point phonons, permittivity and Born charges with their ground state (8 atoms, 128 k-points, further k-points of its own for the field's response): 2.9 min on 4 vCPUs (AMD EPYC 9R45).", "pydefect, finite-size charge corrections, 10 runs: 2 to 4 s each on 4 vCPUs (Intel Xeon), summing to 30 s.", "Its runs, timed or not, include those on the perfect crystal, and any on an element, but not those behind its hull of competing phases."]}}